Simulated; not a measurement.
{"formula": "La3Cu2S6", "space_group": "I4/mmm", "property": "relaxed structure and formation energy", "method": {"name": "r²SCAN", "program": "dft", "known_error": "On compounds other than oxides and halides in our tests, it missed measured formation enthalpies by 0.06 eV per atom and volumes by 1.6% on average. Its competing phases and elements may have used any of our builds. Put on one zero, their energies agreed within 0.13 meV per atom in nine of ten, but about one magnetic run in fifty ended in another state."}, "notes": ["A learned potential took the relaxation's first steps, and DFT finished it. No distortion of lower symmetry was looked for, except any that an order of spins or orbitals brings, so the crystal may be unstable against one.", "The hull is built from a list of measured and predicted phases of these elements, in the same method. Most of those were relaxed by a learned potential and then loosely by DFT, which in a few left the potential's cell as it was.", "In our tests the cohesive energies of 22 transition metals missed by 0.4 eV per atom on average, and a compound carries its elements' errors in proportion.", "The states at the Fermi level are averaged over about 0.1 eV.", "A label such as La1 counts that element's sites, in the structure's order.", "The formation energy is relative to double hcp La, fcc Cu and orthorhombic S₈.", "Our list of phases has no other structure of this formula, so none was compared."], "values": {"formation_energy_eV_per_atom": -1.741, "energy_above_hull_meV_per_atom": 86, "cohesive_energy_eV_per_atom": 5.13, "band_gap_eV": 0.0, "states_at_fermi_level_per_eV_per_atom": 0.09, "unenhanced_sommerfeld_coefficient_mJ_per_K2_per_mol_of_atoms": 0.22, "density_g_per_cm3": 5.12, "volume_Å3_per_atom": 21.71, "magnetic_order": "none", "dimensions_of_bonding": 3, "is_polar": false, "nearest_neighbours_Å": {"Cu–S": 2.31, "La–S": 2.82}, "neighbours": {"La1": "8 S at 2.96 Å [LaS₈ cube]", "La2": "9 S (1 at 2.82, 4 at 3.08 and 4 at 3.31 Å)", "Cu": "5 S (4 at 2.31 and 1 at 2.44 Å) [CuS₅ square pyramid]", "S1": "1 Cu at 2.44 Å and 5 La (1 at 2.82 and 4 at 3.31 Å)", "S2": "2 Cu at 2.31 Å (163° apart) and 4 La (2 at 2.96 and 2 at 3.08 Å)"}, "shortest_distances_of_other_pairs_Å": {"La–Cu": 3.66, "La–La": 3.95}, "lowest_mixture_of_other_formulas": [{"formula": "LaCuS2", "space_group": "Pnma", "share_of_atoms": 0.727, "formation_energy_eV_per_atom": -1.706, "structure_is_from": "our own calculations"}, {"formula": "LaS2", "space_group": "Pnma", "share_of_atoms": 0.273, "formation_energy_eV_per_atom": -2.15, "structure_is_from": "the Materials Project"}], "energy_above_that_mixture_meV_per_atom": 86}, "structure": {"cell": {"a": 4.569, "c": 22.878}, "sites": [["La", "2a", 0, 0, 0], ["La", "4e", 0, 0, 0.1725], ["Cu", "4e", 0, 0, 0.4023], ["S", "4e", 0, 0, 0.2956], ["S", "8g", 0, 0.5, 0.0824]], "relaxed_in": "r²SCAN", "before_relaxation": {"source": "a calculated one from the Alexandria database", "space_group": "I4/mmm", "cell": {"a": 4.57, "c": 22.934}, "sites": [["La", "2a", 0, 0, 0], ["La", "4e", 0, 0, 0.1722], ["Cu", "4e", 0, 0, 0.4], ["S", "4e", 0, 0, 0.2948], ["S", "8g", 0, 0.5, 0.0823]]}}, "notes_on_the_results": {"notes": ["Through its 8 S, La1 shares faces with 2 La, edges with 4 La and 8 Cu, and corners with 8 La. Through its 9 S, La2 shares faces with 5 La and 4 Cu, edges with 4 La, and corners with 8 La and 1 Cu. Through its 5 S, Cu shares faces with 4 La, edges with 4 La, and corners with 1 La and 4 Cu (Cu–S–Cu 163°).", "No lower state came from starting with parallel spins."]}, "run_times": {"relaxation_and_ground_state": ["The learned potential PET-MAD, first guess at the structure, which DFT may not use (11 atoms): 14 s on 4 vCPUs (Intel Xeon).", "r²SCAN single point, 5 runs (11 atoms): from 5 s (128 k-points, light settings) to 12 s (512 k-points) on 4 vCPUs (AMD EPYC), summing to 36 s.", "r²SCAN relaxation (11 atoms, 243 k-points, 5 steps): 12 s on 16 vCPUs (AMD EPYC).", "r²SCAN single point with band energies (11 atoms, 243 k-points, bands at 87 k-points): 10 s on 16 vCPUs (AMD EPYC).", "Together these used 9.2 vCPU-minutes."]}}